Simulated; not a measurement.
{"material": "amorphous Hf₇₀Al₂₂Zr₈ oxynitride with 30% N", "nominal_atomic_percent": {"Al": 8.32, "Hf": 26.48, "N": 18.65, "O": 43.52, "Zr": 3.03}, "how_its_cells_were_made": "The learned potential PET-MAD-S 1.6 cooled 6 melts of about 98 atoms (starting temperature 4300 to 4400 K) at 94 to 97 K/ps, with its pressure corrected to DFT's, to 45% of their starting temperature, and then to 300 K in a few ps. VASP, in r²SCAN+rVV10 without spin, then relaxed each glass's atoms and volume at 0 K. Springs kept the hot anions from pairing. So fast a quench leaves more disorder than a real glass has, and the composition may really crystallise or unmix.", "cells": 6, "density": {"method": "The volume that VASP's r²SCAN+rVV10 gave after the learned potential's quench.", "known_error": "It was 4% from the measured density (root mean square) in 45 oxide glasses and dense films.", "g_per_cm3": 8.42}, "thermal_conductivity": {"method": "Calculated by the harmonic theory of Allen and Feldman, in r²SCAN+rVV10 without spin, by our plane-wave PAW DFT code. That relaxed each cell's atoms again at its volume, to 0.003 eV/Å, and found its force constants by perturbation theory, at 500 eV and Γ. They were interpolated to 4×4×4 wavevectors, with the long-ranged forces of the Born charges. A mode's diffusivity sums its couplings to the others by the heat flux, and we gave that sum's delta function a Gaussian's standard deviation of 1.2 to 1.3 meV, which is four spacings of the lower half of the modes. The modes have Bose–Einstein statistics, and the structure is frozen at every temperature. Anharmonicity, the long free paths of sound waves, any electrons' heat and a film's interfaces are left out.", "known_error": "It usually reads low, and it failed its check on films. For about 55 bulk oxide glasses at room temperature, it gave a median 0.8 of the measured value, and 0.65 to 1.1 for eight in ten. About a quarter of those were measured as diffusivities, which we multiplied by our own heat capacities. For 19 oxide and nitride films the median was 0.8 too, but that range was 0.5 to 1.6, and it predicted the changes between one laboratory's films no better than assuming none. In–Zn and In–Ga–Zn oxides read 0.45 to 0.75, and no oxide of Hf or Zr could be checked. Other temperatures are nearly unchecked, and the cold values can be much lower still, as Si₃N₄'s was at 100 K.", "numerical_tests": "In tests on three to fourteen oxide cells each, other k-points, a higher cutoff or HSE06 moved the value at 300 K by under 2%. Twice the atoms moved Al₂O₃'s by 2%, and SiO₂'s by −1 ± 8%. VASP's force constants, with our own sum, agreed within 3% in two cells.", "at_300_k_w_per_m_k": 0.809, "its_standard_error_over_the_cells": 0.01, "by_cell_at_300_k_w_per_m_k": {"1": 0.812, "2": 0.818, "3": 0.871, "4": 0.777, "5": 0.787, "6": 0.79}, "thermal_diffusivity_at_300_k_mm2_per_s": 0.324, "by_temperature_w_per_m_k": {"100 K": 0.379, "150 K": 0.529, "200 K": 0.65, "250 K": 0.741, "300 K": 0.809, "400 K": 0.896, "500 K": 0.945, "600 K": 0.975}}, "minimum_thermal_conductivity": {"method": "Cahill and Pohl's formula, for comparison, with the speeds of sound from Voigt's averages of VASP's r²SCAN+rVV10 elastic constants. For those a learned potential proposed how the ions follow a strain.", "known_error": "For about 75 oxides and nitrides, the value at 300 K was a median 1.0 times the measured one, and 0.7 to 1.6 for eight in ten. Such cells' Young's moduli average about a fifth under the measured ones, so the speeds are probably a tenth low.", "longitudinal_and_transverse_speeds_km_per_s": [5.28, 2.76], "at_300_k_w_per_m_k": 1.0, "at_high_temperature_w_per_m_k": 1.1}, "thermodynamics": {"method": "Our harmonic sums over the same r²SCAN+rVV10 modes of our DFT code, at constant volume.", "known_error": "They weren't checked against measurements. They leave out anharmonicity, expansion, the glass transition and the configurational entropy.", "heat_capacity_j_per_g_k": {"100 K": 0.119, "150 K": 0.18, "200 K": 0.229, "250 K": 0.268, "300 K": 0.297, "400 K": 0.334, "500 K": 0.356, "600 K": 0.369}, "vibrational_entropy_at_300_k_j_per_k_and_mole_of_atoms": 19.0, "zero_point_energy_mev_per_atom": 72.2}, "vibrations": {"method": "Our sums over the same harmonic r²SCAN+rVV10 modes and Allen–Feldman diffusivities of our DFT code, with the cells pooled. A participation ratio is 1 where all atoms share a mode's energy equally.", "known_error": "They weren't checked against measurements. In four cells of various glasses, VASP's wavenumbers agreed within about 5 cm⁻¹ (root mean square). So small a cell describes the lowest band poorly, and overstates a localised mode's participation ratio.", "columns": ["per cent of the modes", "their mean diffusivity in mm²/s", "per cent of the conductivity at 300 K", "their mean participation ratio at Γ", "per cent of the infrared intensity at Γ, by the Born charges of every cell"], "by_wavenumber_per_cm": {"0 to 50": [1.4, 0.876, 5.3, 0.15, 0.1], "50 to 100": [7.5, 0.469, 14.6, 0.22, 0.8], "100 to 150": [10.0, 0.37, 15.1, 0.23, 1.4], "150 to 200": [8.2, 0.315, 10.3, 0.28, 2.8], "200 to 250": [7.1, 0.249, 6.8, 0.32, 4.7], "250 to 300": [6.2, 0.245, 5.5, 0.32, 8.7], "300 to 350": [6.3, 0.282, 6.2, 0.34, 12.1], "350 to 400": [6.8, 0.302, 6.6, 0.33, 12.1], "400 to 450": [6.6, 0.303, 6.0, 0.33, 11.4], "450 to 500": [7.1, 0.307, 6.0, 0.33, 11.5], "500 to 550": [6.6, 0.289, 4.9, 0.31, 10.4], "550 to 600": [6.1, 0.277, 3.9, 0.3, 7.9], "600 to 650": [4.5, 0.29, 2.7, 0.28, 5.0], "650 to 700": [4.1, 0.293, 2.2, 0.3, 3.7], "700 to 750": [4.4, 0.274, 2.0, 0.26, 2.7], "750 to 800": [3.7, 0.232, 1.3, 0.2, 2.1], "800 to 850": [2.2, 0.164, 0.5, 0.12, 1.4], "850 to 900": [0.9, 0.095, 0.1, 0.05, 1.0], "900 to 950": [0.2, 0.025, 0.0, 0.03, 0.3], "950 to 1000": [0.1, 0.022, 0.0, 0.02, 0.1]}}, "dielectric_response": {"method": "Perturbation theory in r²SCAN+rVV10 by our DFT code, on a shifted 2×2×2 mesh, with the ions' part from the harmonic modes at Γ. One soft mode can dominate that part in a cell, so these are medians over every cell.", "known_error": "These weren't themselves checked against measurements. In 356 oxide cells both constants were a median 2% above those of a method in VASP, whose static constant erred by about 25% against measured oxides. That one was 1.6 to 1.8 times too high for five of nine films with much La or Zr, and only 0.4 to 0.6 of the four highest measured constants, those of Nb₂O₅, SrTa₂O₆, LaLuO₃ and a bismuth borate.", "electronic_dielectric_constant": 5.04, "static_dielectric_constant": 21.1, "mean_born_charges_e": {"Al": 2.99, "Hf": 4.81, "N": -3.11, "O": -2.52, "Zr": 5.08}}, "run_times": ["r²SCAN+rVV10 relaxation, perturbation theory with a field and Allen–Feldman sums in our DFT code, 6 runs (95 to 100 atoms): 631 to 700 s each on 16 vCPUs (AMD EPYC)."]}